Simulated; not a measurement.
{"series": "On fluorides and fluorinated surfaces, a metal atom takes 1 CH₃COO in exchange for the surface's halide", "what_changes": "the surface", "about": "These values are gathered from the members' own records, and the series may have further members that aren't given here. A pair of members is compared in the methods that have both. The methods disagree on it if two put it in opposite orders, each by more than any stated margin, and it's otherwise too close to tell if one is within that margin. Signs are counted likewise. A percentage is null where the mean size is within the margin. Agreement between methods doesn't show that they're right.", "quantities": [{"quantity": "the energy to take up the last ligand from its acid, in eV", "methods_and_checks": ["A model of a step in thermal atomic layer etching. Materials and reagents are varied systematically, so this pair needn't be a known or workable etch. Each value is the energy of its equation's right side less the left, so a large positive one is a very unfavourable step. What isn't in square brackets is a gas. Each gas is the one written molecule, though some would condense or form dimers, as those of Al and Ga do strongly. Plane-wave PAW DFT, with no zero-point terms. Learned potentials proposed the structures, r²SCAN+rVV10 converged them, and any other method is a single point on those. RPBE has no dispersion term, so can put a state that dispersion binds, as it does a large adsorbed molecule, far too high. This sort missed our check against the temperatures at which chlorosilanes and TiCl₄ begin to etch fluoride powders, which tests only an order. Over 17 cases, the energy of an atom's whole removal from one flat face in r²SCAN+rVV10 put 28 of 38 like pairs (74%) in the measured order, where the mark was 75% and chance gives 50%. Those cases rest on seven slabs, and no other ligand or sort of surface was tested. With two or more ligands on the atom, one search alone can miss a far lower form. "], "members": [{"member": "CaF₂(111)", "note": "[surface] + CH₃COOH → [Ca with 1 CH₃COO] + HF.", "r²SCAN+rVV10": 0.14, "HSE06-D3(BJ)": 0.04, "rev-vdW-DF2": 0.18, "RPBE": 0.48, "ωB97M-V": 0.12}, {"member": "CdF₂(111)", "note": "[surface] + CH₃COOH → [Cd with 1 CH₃COO] + HF.", "r²SCAN+rVV10": -0.3, "HSE06-D3(BJ)": -0.35, "rev-vdW-DF2": -0.23, "RPBE": 0.21, "ωB97M-V": -0.29}, {"member": "HfF₄(100)", "note": "[surface] + CH₃COOH → [Hf with 1 CH₃COO] + HF.", "r²SCAN+rVV10": -0.82, "HSE06-D3(BJ)": -0.79, "rev-vdW-DF2": -0.62, "RPBE": 0.11, "ωB97M-V": -0.86}, {"member": "LaF₃(0001)", "note": "[surface] + CH₃COOH → [La with 1 CH₃COO] + HF.", "r²SCAN+rVV10": -0.04, "HSE06-D3(BJ)": -0.13, "rev-vdW-DF2": 0.0, "RPBE": 0.42, "ωB97M-V": -0.12}, {"member": "LiF(100)", "note": "[surface] + CH₃COOH → [Li with 1 CH₃COO] + HF.", "r²SCAN+rVV10": 0.58, "HSE06-D3(BJ)": 0.44, "rev-vdW-DF2": 0.62, "RPBE": 0.95, "ωB97M-V": 0.55}, {"member": "MgF₂(110)", "note": "[surface] + CH₃COOH → [Mg with 1 CH₃COO] + HF.", "r²SCAN+rVV10": -0.46, "HSE06-D3(BJ)": -0.48, "rev-vdW-DF2": -0.37, "RPBE": 0.07, "ωB97M-V": -0.51}, {"member": "ScF₃(100) at its fivefold site", "note": "[surface] + CH₃COOH → [Sc with 1 CH₃COO] + HF. Its own record lists a doubt.", "r²SCAN+rVV10": -0.83, "HSE06-D3(BJ)": -0.83, "rev-vdW-DF2": -0.7, "RPBE": -0.24, "ωB97M-V": -0.9}, {"member": "SnF₄(001)", "note": "[surface] + CH₃COOH → [Sn with 1 CH₃COO] + HF.", "r²SCAN+rVV10": -0.25, "HSE06-D3(BJ)": -0.13, "rev-vdW-DF2": -0.33, "RPBE": 0.09, "ωB97M-V": -0.26}, {"member": "SrF₂(111)", "note": "[surface] + CH₃COOH → [Sr with 1 CH₃COO] + HF.", "r²SCAN+rVV10": 0.21, "HSE06-D3(BJ)": 0.09, "rev-vdW-DF2": 0.23, "RPBE": 0.5, "ωB97M-V": 0.18}, {"member": "ZnF₂(110)", "note": "[surface] + CH₃COOH → [Zn with 1 CH₃COO] + HF.", "r²SCAN+rVV10": -0.71, "HSE06-D3(BJ)": -0.65, "rev-vdW-DF2": -0.6, "RPBE": -0.06, "ωB97M-V": -0.73}, {"member": "fluorinated bixbyite In₂O₃(111), with 3.4 F per nm²", "note": "[surface] + CH₃COOH → [In with 1 CH₃COO] + HF. By a learned potential, the surface with 1 CH₃COO on its In atom and 1 F fewer is metastable by about 0.4 eV.", "r²SCAN+rVV10": -0.18, "HSE06-D3(BJ)": -0.26, "rev-vdW-DF2": -0.07, "RPBE": 0.42, "ωB97M-V": -0.25}, {"member": "fluorinated monoclinic HfO₂(-111), with 18.3 F per nm²", "note": "[surface] + CH₃COOH → [Hf with 1 CH₃COO] + HF. It starts from a rebuilt surface, 1.19 eV below the prepared one in r²SCAN+rVV10, in which the Hf atom has already come out onto the surface, 6.3 Å from its site, and has 6 F as neighbours. An O and an F have also traded sites 8 Å from that atom, which gives 0.2 eV of that gain. With 1 CH₃COO, 1 of the surface's own O has changed site. That state's energy includes this, on which the methods can differ much. With 1 CH₃COO, the Hf atom has moved 6.6 Å from its place in the rebuilt surface. The whole face can rebuild to a lower form. Its own record lists a doubt.", "r²SCAN+rVV10": -0.73, "HSE06-D3(BJ)": -0.66, "rev-vdW-DF2": -0.4, "RPBE": 0.89, "ωB97M-V": -0.8}, {"member": "fluorinated monoclinic ZrO₂(-111), with 18.0 F per nm²", "note": "[surface] + CH₃COOH → [Zr with 1 CH₃COO] + HF. It starts from a rebuilt surface, 0.85 eV below the prepared one in r²SCAN+rVV10, in which the Zr atom has already come out onto the surface, 6.4 Å from its site, and has 6 F as neighbours. An O and an F have also traded sites 8 Å from that atom, which gives 0.2 eV of that gain. With 1 CH₃COO, 1 of the surface's own O has changed site. That state's energy includes this, on which the methods can differ much. With 1 CH₃COO, the Zr atom has moved 6.7 Å from its place in the rebuilt surface. The whole face can rebuild to a lower form. Its own record lists a doubt.", "r²SCAN+rVV10": -0.66, "HSE06-D3(BJ)": -0.73, "rev-vdW-DF2": -0.43, "RPBE": 0.85, "ωB97M-V": -0.81}, {"member": "fluorinated wurtzite ZnO(10-10), with 11.9 F per nm²", "note": "[surface] + CH₃COOH → [Zn with 1 CH₃COO] + HF. With 1 CH₃COO, 1 of the surface's own O has changed site. That state's energy includes this, on which the methods can differ much. With 1 CH₃COO, the Zn atom has moved 4.7 Å from its site, and is already partly removed. The whole face can rebuild to a lower form.", "r²SCAN+rVV10": -0.81, "HSE06-D3(BJ)": -0.73, "rev-vdW-DF2": -0.6, "RPBE": -0.03, "ωB97M-V": -0.83}, {"member": "fluorinated α-Al₂O₃(0001), with 10.2 F per nm²", "note": "[surface] + CH₃COOH → [Al with 1 CH₃COO] + HF. It starts from a rebuilt surface, 0.97 eV below the prepared one in r²SCAN+rVV10, in which the Al atom has moved 5.5 Å and has 3 F and 3 O as neighbours. Its own record lists a doubt.", "r²SCAN+rVV10": -1.16, "HSE06-D3(BJ)": -1.24, "rev-vdW-DF2": -1.06, "RPBE": -0.8, "ωB97M-V": -1.17}, {"member": "fluorinated α-Al₂O₃(0001), with 15.3 F per nm²", "note": "[surface] + CH₃COOH → [Al with 1 CH₃COO] + HF. Its own record lists a doubt.", "r²SCAN+rVV10": 0.68, "HSE06-D3(BJ)": 0.6, "rev-vdW-DF2": 0.67, "RPBE": 1.18, "ωB97M-V": 0.58}, {"member": "fluorinated β-Ga₂O₃(010), with 11.6 F per nm²", "note": "[surface] + CH₃COOH → [Ga with 1 CH₃COO] + HF. The whole face can rebuild to a lower form.", "r²SCAN+rVV10": -1.18, "HSE06-D3(BJ)": -1.16, "rev-vdW-DF2": -1.0, "RPBE": -0.54, "ωB97M-V": -1.19}, {"member": "α-AlF₃(01-12) at its fivefold site", "note": "[surface] + CH₃COOH → [Al with 1 CH₃COO] + HF.", "r²SCAN+rVV10": -1.27, "HSE06-D3(BJ)": -1.21, "rev-vdW-DF2": -1.12, "RPBE": -0.57, "ωB97M-V": -1.28}, {"member": "α-AlF₃(01-12) at its sixfold site", "note": "[surface] + CH₃COOH → [Al with 1 CH₃COO] + HF.", "r²SCAN+rVV10": -1.26, "HSE06-D3(BJ)": -1.21, "rev-vdW-DF2": -1.12, "RPBE": -0.57, "ωB97M-V": -1.28}, {"member": "α-AlF₃(01-12) with one added AlF₃ unit", "note": "[surface] + CH₃COOH → [Al with 1 CH₃COO] + HF. With 1 CH₃COO, the Al atom has moved 4.6 Å from its site. By a learned potential, the surface with 1 CH₃COO on its Al atom and 1 F fewer is metastable by about 0.4 eV.", "r²SCAN+rVV10": -0.78, "HSE06-D3(BJ)": -0.8, "rev-vdW-DF2": -0.78, "RPBE": -0.4, "ωB97M-V": -0.84}, {"member": "α-cristobalite SiO₂(101) with 4.9 F per nm²", "note": "[surface] + CH₃COOH → [Si with 1 CH₃COO] + HF.", "r²SCAN+rVV10": 0.49, "HSE06-D3(BJ)": 0.42, "rev-vdW-DF2": 0.46, "RPBE": 0.66, "ωB97M-V": 0.42}, {"member": "β-Si₃N₄(0001) with 6.0 F and 6.0 NH per nm²", "note": "[surface] + CH₃COOH → [Si with 1 CH₃COO] + HF. Its own record lists a doubt.", "r²SCAN+rVV10": 0.54, "HSE06-D3(BJ)": 0.45, "rev-vdW-DF2": 0.51, "RPBE": 0.85, "ωB97M-V": 0.46}, {"member": "β-ZrF₄(100)", "note": "[surface] + CH₃COOH → [Zr with 1 CH₃COO] + HF.", "r²SCAN+rVV10": -0.7, "HSE06-D3(BJ)": -0.69, "rev-vdW-DF2": -0.52, "RPBE": 0.21, "ωB97M-V": -0.74}, {"member": "β-ZrF₄(100) with one added ZrF₄ unit", "note": "[surface] + CH₃COOH → [Zr with 1 CH₃COO] + HF. It starts from a rebuilt surface, 0.06 eV below the prepared one in r²SCAN+rVV10, in which the Zr atom has 6 F as neighbours. HSE06-D3(BJ), rev-vdW-DF2 and above all RPBE put the prepared surface below the rebuilt one, which shifts their values wherever only one side is rebuilt. With 1 CH₃COO, 1 of the surface's own F has gone to a new site, and that state's energy includes this, on which the methods can differ much.", "r²SCAN+rVV10": -0.75, "HSE06-D3(BJ)": -0.89, "rev-vdW-DF2": -0.73, "RPBE": -0.5, "ωB97M-V": -0.79}], "agreement": {"margin": 0.03, "all methods but RPBE": {"on_each_member's_sign": {"agree": 23, "disagree": 0, "too_close_to_tell": 1}, "on_each_pair's_order": {"agree": 241, "disagree": 14, "too_close_to_tell": 21}}, "all methods": {"on_each_member's_sign": {"agree": 14, "disagree": 9, "too_close_to_tell": 1}, "on_each_pair's_order": {"agree": 214, "disagree": 38, "too_close_to_tell": 24}}, "HSE06-D3(BJ) against r²SCAN+rVV10": {"on_each_member's_sign": {"agree": 24, "disagree": 0}, "on_each_pair's_order": {"agree": 249, "disagree": 7, "too_close_to_tell": 20}, "mean_difference": -0.0271, "mean_absolute_difference_as_percent_of_the_mean_size": 10.6, "mean_absolute_difference_in_changes_between_members_as_percent_of_their_mean_size": 12.6}, "rev-vdW-DF2 against r²SCAN+rVV10": {"on_each_member's_sign": {"agree": 23, "disagree": 0, "too_close_to_tell": 1}, "on_each_pair's_order": {"agree": 255, "disagree": 5, "too_close_to_tell": 16}, "mean_difference": 0.0933, "mean_absolute_difference_as_percent_of_the_mean_size": 16.4, "mean_absolute_difference_in_changes_between_members_as_percent_of_their_mean_size": 16.2}, "ωB97M-V against r²SCAN+rVV10": {"on_each_member's_sign": {"agree": 24, "disagree": 0}, "on_each_pair's_order": {"agree": 254, "disagree": 2, "too_close_to_tell": 20}, "mean_difference": -0.0454, "mean_absolute_difference_as_percent_of_the_mean_size": 7.1, "mean_absolute_difference_in_changes_between_members_as_percent_of_their_mean_size": 5.7}, "RPBE against r²SCAN+rVV10": {"on_each_member's_sign": {"agree": 14, "disagree": 9, "too_close_to_tell": 1}, "on_each_pair's_order": {"agree": 226, "disagree": 30, "too_close_to_tell": 20}, "mean_difference": 0.601, "mean_absolute_difference_as_percent_of_the_mean_size": 92.9, "mean_absolute_difference_in_changes_between_members_as_percent_of_their_mean_size": 53.2}}}, {"quantity": "the energy for the atom to leave with its ligands, in eV", "methods_and_checks": ["A model of a step in thermal atomic layer etching. Materials and reagents are varied systematically, so this pair needn't be a known or workable etch. Each value is the energy of its equation's right side less the left, so a large positive one is a very unfavourable step. What isn't in square brackets is a gas. Each gas is the one written molecule, though some would condense or form dimers, as those of Al and Ga do strongly. Plane-wave PAW DFT, with no zero-point terms. Learned potentials proposed the structures, r²SCAN+rVV10 converged them, and any other method is a single point on those. RPBE has no dispersion term, so can put a state that dispersion binds, as it does a large adsorbed molecule, far too high. This sort missed our check against the temperatures at which chlorosilanes and TiCl₄ begin to etch fluoride powders, which tests only an order. Over 17 cases, the energy of an atom's whole removal from one flat face in r²SCAN+rVV10 put 28 of 38 like pairs (74%) in the measured order, where the mark was 75% and chance gives 50%. Those cases rest on seven slabs, and no other ligand or sort of surface was tested. With two or more ligands on the atom, one search alone can miss a far lower form. "], "members": [{"member": "CaF₂(111)", "note": "[Ca with 1 CH₃COO] → [vacancy] + CaF(CH₃COO).", "r²SCAN+rVV10": 5.99, "HSE06-D3(BJ)": 5.97, "rev-vdW-DF2": 5.39, "RPBE": 3.99, "ωB97M-V": 6.09}, {"member": "CdF₂(111)", "note": "[Cd with 1 CH₃COO] → [vacancy] + CdF(CH₃COO).", "r²SCAN+rVV10": 4.73, "HSE06-D3(BJ)": 4.24, "rev-vdW-DF2": 3.73, "RPBE": 2.02, "ωB97M-V": 4.66}, {"member": "HfF₄(100)", "note": "[Hf with 1 CH₃COO] → [vacancy] + HfF₃(CH₃COO).", "r²SCAN+rVV10": 4.52, "HSE06-D3(BJ)": 4.09, "rev-vdW-DF2": 3.44, "RPBE": 0.99, "ωB97M-V": 4.58}, {"member": "LaF₃(0001)", "note": "[La with 1 CH₃COO] → [vacancy] + LaF₂(CH₃COO).", "r²SCAN+rVV10": 6.14, "HSE06-D3(BJ)": 5.75, "rev-vdW-DF2": 5.16, "RPBE": 2.58, "ωB97M-V": 6.36}, {"member": "LiF(100)", "note": "[Li with 1 CH₃COO] → [vacancy] + Li(CH₃COO).", "r²SCAN+rVV10": 3.21, "HSE06-D3(BJ)": 3.37, "rev-vdW-DF2": 2.85, "RPBE": 1.99, "ωB97M-V": 3.14}, {"member": "MgF₂(110)", "note": "[Mg with 1 CH₃COO] → [vacancy] + MgF(CH₃COO). In r²SCAN+rVV10 the vacancy can heal by 1.0 eV.", "r²SCAN+rVV10": 6.19, "HSE06-D3(BJ)": 5.93, "rev-vdW-DF2": 5.39, "RPBE": 3.95, "ωB97M-V": 6.0}, {"member": "ScF₃(100) at its fivefold site", "note": "[Sc with 1 CH₃COO] → [vacancy] + ScF₂(CH₃COO). In r²SCAN+rVV10 the vacancy can heal by 0.5 eV. Its own record lists a doubt.", "r²SCAN+rVV10": 5.4, "HSE06-D3(BJ)": 5.88, "rev-vdW-DF2": 5.07, "RPBE": 4.53, "ωB97M-V": 5.53}, {"member": "SnF₄(001)", "note": "[Sn with 1 CH₃COO] → [vacancy] + SnF₃(CH₃COO).", "r²SCAN+rVV10": 4.46, "HSE06-D3(BJ)": 3.87, "rev-vdW-DF2": 3.31, "RPBE": 1.25, "ωB97M-V": 4.25}, {"member": "SrF₂(111)", "note": "[Sr with 1 CH₃COO] → [vacancy] + SrF(CH₃COO).", "r²SCAN+rVV10": 6.2, "HSE06-D3(BJ)": 6.16, "rev-vdW-DF2": 5.66, "RPBE": 4.31, "ωB97M-V": 6.29}, {"member": "ZnF₂(110)", "note": "[Zn with 1 CH₃COO] → [vacancy] + ZnF(CH₃COO). In r²SCAN+rVV10 the vacancy can heal by 0.7 eV.", "r²SCAN+rVV10": 4.53, "HSE06-D3(BJ)": 4.02, "rev-vdW-DF2": 3.57, "RPBE": 1.84, "ωB97M-V": 4.36}, {"member": "fluorinated bixbyite In₂O₃(111), with 3.4 F per nm²", "note": "[In with 1 CH₃COO] → [vacancy] + InF₂(CH₃COO). By a learned potential, the surface with 1 CH₃COO on its In atom and 1 F fewer is metastable by about 0.4 eV.", "r²SCAN+rVV10": 6.13, "HSE06-D3(BJ)": 5.76, "rev-vdW-DF2": 4.99, "RPBE": 2.97, "ωB97M-V": 6.25}, {"member": "fluorinated monoclinic HfO₂(-111), with 18.3 F per nm²", "note": "[Hf with 1 CH₃COO] → [vacancy] + HfF₃(CH₃COO). It starts from a rebuilt surface, 1.19 eV below the prepared one in r²SCAN+rVV10, in which the Hf atom has already come out onto the surface, 6.3 Å from its site, and has 6 F as neighbours. An O and an F have also traded sites 8 Å from that atom, which gives 0.2 eV of that gain. With 1 CH₃COO, 1 of the surface's own O has changed site. That state's energy includes this, on which the methods can differ much. With 1 CH₃COO, the Hf atom has moved 6.6 Å from its place in the rebuilt surface. The whole face can rebuild to a lower form. Its own record lists a doubt.", "r²SCAN+rVV10": 3.56, "HSE06-D3(BJ)": 3.32, "rev-vdW-DF2": 2.72, "RPBE": 0.43, "ωB97M-V": 3.7}, {"member": "fluorinated monoclinic ZrO₂(-111), with 18.0 F per nm²", "note": "[Zr with 1 CH₃COO] → [vacancy] + ZrF₃(CH₃COO). It starts from a rebuilt surface, 0.85 eV below the prepared one in r²SCAN+rVV10, in which the Zr atom has already come out onto the surface, 6.4 Å from its site, and has 6 F as neighbours. An O and an F have also traded sites 8 Å from that atom, which gives 0.2 eV of that gain. With 1 CH₃COO, 1 of the surface's own O has changed site. That state's energy includes this, on which the methods can differ much. With 1 CH₃COO, the Zr atom has moved 6.7 Å from its place in the rebuilt surface. The whole face can rebuild to a lower form. Its own record lists a doubt.", "r²SCAN+rVV10": 3.42, "HSE06-D3(BJ)": 3.3, "rev-vdW-DF2": 2.7, "RPBE": 0.38, "ωB97M-V": 3.61}, {"member": "fluorinated wurtzite ZnO(10-10), with 11.9 F per nm²", "note": "[Zn with 1 CH₃COO] → [vacancy] + ZnF(CH₃COO). With 1 CH₃COO, 1 of the surface's own O has changed site. That state's energy includes this, on which the methods can differ much. With 1 CH₃COO, the Zn atom has moved 4.7 Å from its site, and is already partly removed. Around the vacancy, 1 of the surface's own O has changed site. That state's energy includes this, on which the methods can differ much. The whole face can rebuild to a lower form.", "r²SCAN+rVV10": 3.36, "HSE06-D3(BJ)": 3.1, "rev-vdW-DF2": 2.68, "RPBE": 1.39, "ωB97M-V": 3.28}, {"member": "fluorinated α-Al₂O₃(0001), with 10.2 F per nm²", "note": "[Al with 1 CH₃COO] → [vacancy] + AlF₂(CH₃COO). It starts from a rebuilt surface, 0.97 eV below the prepared one in r²SCAN+rVV10, in which the Al atom has moved 5.5 Å and has 3 F and 3 O as neighbours. Its own record lists a doubt.", "r²SCAN+rVV10": 5.11, "HSE06-D3(BJ)": 5.04, "rev-vdW-DF2": 4.54, "RPBE": 3.35, "ωB97M-V": 5.0}, {"member": "fluorinated α-Al₂O₃(0001), with 15.3 F per nm²", "note": "[Al with 1 CH₃COO] → [vacancy] + AlF₂(CH₃COO). Its own record lists a doubt.", "r²SCAN+rVV10": 3.67, "HSE06-D3(BJ)": 3.51, "rev-vdW-DF2": 2.93, "RPBE": 0.96, "ωB97M-V": 3.61}, {"member": "fluorinated β-Ga₂O₃(010), with 11.6 F per nm²", "note": "[Ga with 1 CH₃COO] → [vacancy] + GaF₂(CH₃COO). In r²SCAN+rVV10 the vacancy can heal by 1.2 eV. The whole face can rebuild to a lower form.", "r²SCAN+rVV10": 5.56, "HSE06-D3(BJ)": 4.96, "rev-vdW-DF2": 4.49, "RPBE": 2.39, "ωB97M-V": 5.53}, {"member": "α-AlF₃(01-12) at its fivefold site", "note": "[Al with 1 CH₃COO] → [vacancy] + AlF₂(CH₃COO). In r²SCAN+rVV10 the vacancy can heal by 0.7 eV.", "r²SCAN+rVV10": 6.46, "HSE06-D3(BJ)": 5.95, "rev-vdW-DF2": 5.47, "RPBE": 3.5, "ωB97M-V": 6.27}, {"member": "α-AlF₃(01-12) at its sixfold site", "note": "[Al with 1 CH₃COO] → [vacancy] + AlF₂(CH₃COO). In r²SCAN+rVV10 the vacancy can heal by 0.8 eV.", "r²SCAN+rVV10": 6.52, "HSE06-D3(BJ)": 6.02, "rev-vdW-DF2": 5.53, "RPBE": 3.58, "ωB97M-V": 6.33}, {"member": "α-AlF₃(01-12) with one added AlF₃ unit", "note": "[Al with 1 CH₃COO] → [vacancy] + AlF₂(CH₃COO). With 1 CH₃COO, the Al atom has moved 4.6 Å from its site. By a learned potential, the surface with 1 CH₃COO on its Al atom and 1 F fewer is metastable by about 0.4 eV.", "r²SCAN+rVV10": 3.79, "HSE06-D3(BJ)": 3.49, "rev-vdW-DF2": 3.22, "RPBE": 1.9, "ωB97M-V": 3.68}, {"member": "β-ZrF₄(100)", "note": "[Zr with 1 CH₃COO] → [vacancy] + ZrF₃(CH₃COO).", "r²SCAN+rVV10": 4.24, "HSE06-D3(BJ)": 3.9, "rev-vdW-DF2": 3.25, "RPBE": 0.77, "ωB97M-V": 4.32}, {"member": "β-ZrF₄(100) with one added ZrF₄ unit", "note": "[Zr with 1 CH₃COO] → [vacancy] + ZrF₃(CH₃COO). It starts from a rebuilt surface, 0.06 eV below the prepared one in r²SCAN+rVV10, in which the Zr atom has 6 F as neighbours. HSE06-D3(BJ), rev-vdW-DF2 and above all RPBE put the prepared surface below the rebuilt one, which shifts their values wherever only one side is rebuilt. With 1 CH₃COO, 1 of the surface's own F has gone to a new site, and that state's energy includes this, on which the methods can differ much.", "r²SCAN+rVV10": 2.94, "HSE06-D3(BJ)": 2.54, "rev-vdW-DF2": 2.11, "RPBE": -0.04, "ωB97M-V": 3.0}], "agreement": {"margin": 0.03, "all methods but RPBE": {"on_each_member's_sign": {"agree": 22, "disagree": 0}, "on_each_pair's_order": {"agree": 200, "disagree": 19, "too_close_to_tell": 12}}, "all methods": {"on_each_member's_sign": {"agree": 21, "disagree": 1}, "on_each_pair's_order": {"agree": 173, "disagree": 49, "too_close_to_tell": 9}}, "HSE06-D3(BJ) against r²SCAN+rVV10": {"on_each_member's_sign": {"agree": 22, "disagree": 0}, "on_each_pair's_order": {"agree": 211, "disagree": 12, "too_close_to_tell": 8}, "mean_difference": -0.271, "mean_absolute_difference_as_percent_of_the_mean_size": 6.8, "mean_absolute_difference_in_changes_between_members_as_percent_of_their_mean_size": 20.6}, "rev-vdW-DF2 against r²SCAN+rVV10": {"on_each_member's_sign": {"agree": 22, "disagree": 0}, "on_each_pair's_order": {"agree": 214, "disagree": 10, "too_close_to_tell": 7}, "mean_difference": -0.815, "mean_absolute_difference_as_percent_of_the_mean_size": 16.9, "mean_absolute_difference_in_changes_between_members_as_percent_of_their_mean_size": 20.1}, "ωB97M-V against r²SCAN+rVV10": {"on_each_member's_sign": {"agree": 22, "disagree": 0}, "on_each_pair's_order": {"agree": 215, "disagree": 7, "too_close_to_tell": 9}, "mean_difference": -0.0132, "mean_absolute_difference_as_percent_of_the_mean_size": 2.5, "mean_absolute_difference_in_changes_between_members_as_percent_of_their_mean_size": 11.4}, "RPBE against r²SCAN+rVV10": {"on_each_member's_sign": {"agree": 21, "disagree": 1}, "on_each_pair's_order": {"agree": 185, "disagree": 41, "too_close_to_tell": 5}, "mean_difference": -2.6, "mean_absolute_difference_as_percent_of_the_mean_size": 53.8, "mean_absolute_difference_in_changes_between_members_as_percent_of_their_mean_size": 61.0}}}, {"quantity": "the energy of the whole removal from this site, in eV", "methods_and_checks": ["A model of a step in thermal atomic layer etching. Materials and reagents are varied systematically, so this pair needn't be a known or workable etch. Each value is the energy of its equation's right side less the left, so a large positive one is a very unfavourable step. What isn't in square brackets is a gas. Each gas is the one written molecule, though some would condense or form dimers, as those of Al and Ga do strongly. Plane-wave PAW DFT, with no zero-point terms. Learned potentials proposed the structures, r²SCAN+rVV10 converged them, and any other method is a single point on those. RPBE has no dispersion term, so can put a state that dispersion binds, as it does a large adsorbed molecule, far too high. This sort missed our check against the temperatures at which chlorosilanes and TiCl₄ begin to etch fluoride powders, which tests only an order. Over 17 cases, the energy of an atom's whole removal from one flat face in r²SCAN+rVV10 put 28 of 38 like pairs (74%) in the measured order, where the mark was 75% and chance gives 50%. Those cases rest on seven slabs, and no other ligand or sort of surface was tested. With two or more ligands on the atom, one search alone can miss a far lower form. "], "members": [{"member": "CaF₂(111)", "note": "[surface] + CH₃COOH → [vacancy] + CaF(CH₃COO) + HF.", "r²SCAN+rVV10": 6.13, "HSE06-D3(BJ)": 6.01, "rev-vdW-DF2": 5.57, "RPBE": 4.47, "ωB97M-V": 6.21}, {"member": "CdF₂(111)", "note": "[surface] + CH₃COOH → [vacancy] + CdF(CH₃COO) + HF.", "r²SCAN+rVV10": 4.43, "HSE06-D3(BJ)": 3.88, "rev-vdW-DF2": 3.51, "RPBE": 2.23, "ωB97M-V": 4.37}, {"member": "HfF₄(100)", "note": "[surface] + CH₃COOH → [vacancy] + HfF₃(CH₃COO) + HF.", "r²SCAN+rVV10": 3.7, "HSE06-D3(BJ)": 3.29, "rev-vdW-DF2": 2.82, "RPBE": 1.1, "ωB97M-V": 3.72}, {"member": "LaF₃(0001)", "note": "[surface] + CH₃COOH → [vacancy] + LaF₂(CH₃COO) + HF.", "r²SCAN+rVV10": 6.1, "HSE06-D3(BJ)": 5.63, "rev-vdW-DF2": 5.16, "RPBE": 3.0, "ωB97M-V": 6.24}, {"member": "LiF(100)", "note": "[surface] + CH₃COOH → [vacancy] + Li(CH₃COO) + HF.", "r²SCAN+rVV10": 3.79, "HSE06-D3(BJ)": 3.81, "rev-vdW-DF2": 3.47, "RPBE": 2.94, "ωB97M-V": 3.69}, {"member": "MgF₂(110)", "note": "[surface] + CH₃COOH → [vacancy] + MgF(CH₃COO) + HF. In r²SCAN+rVV10 the vacancy can heal by 1.0 eV.", "r²SCAN+rVV10": 5.72, "HSE06-D3(BJ)": 5.45, "rev-vdW-DF2": 5.02, "RPBE": 4.02, "ωB97M-V": 5.49}, {"member": "ScF₃(100) at its fivefold site", "note": "[surface] + CH₃COOH → [vacancy] + ScF₂(CH₃COO) + HF. In r²SCAN+rVV10 the vacancy can heal by 0.5 eV. Its own record lists a doubt.", "r²SCAN+rVV10": 4.56, "HSE06-D3(BJ)": 5.05, "rev-vdW-DF2": 4.37, "RPBE": 4.28, "ωB97M-V": 4.62}, {"member": "SnF₄(001)", "note": "[surface] + CH₃COOH → [vacancy] + SnF₃(CH₃COO) + HF.", "r²SCAN+rVV10": 4.2, "HSE06-D3(BJ)": 3.74, "rev-vdW-DF2": 2.98, "RPBE": 1.34, "ωB97M-V": 3.99}, {"member": "SrF₂(111)", "note": "[surface] + CH₃COOH → [vacancy] + SrF(CH₃COO) + HF.", "r²SCAN+rVV10": 6.41, "HSE06-D3(BJ)": 6.25, "rev-vdW-DF2": 5.9, "RPBE": 4.81, "ωB97M-V": 6.47}, {"member": "ZnF₂(110)", "note": "[surface] + CH₃COOH → [vacancy] + ZnF(CH₃COO) + HF. In r²SCAN+rVV10 the vacancy can heal by 0.7 eV.", "r²SCAN+rVV10": 3.81, "HSE06-D3(BJ)": 3.37, "rev-vdW-DF2": 2.96, "RPBE": 1.78, "ωB97M-V": 3.63}, {"member": "fluorinated bixbyite In₂O₃(111), with 3.4 F per nm²", "note": "[surface] + CH₃COOH → [vacancy] + InF₂(CH₃COO) + HF.", "r²SCAN+rVV10": 5.94, "HSE06-D3(BJ)": 5.49, "rev-vdW-DF2": 4.92, "RPBE": 3.4, "ωB97M-V": 5.99}, {"member": "fluorinated monoclinic HfO₂(-111), with 18.3 F per nm²", "note": "[surface] + CH₃COOH → [vacancy] + HfF₃(CH₃COO) + HF. It starts from a rebuilt surface, 1.19 eV below the prepared one in r²SCAN+rVV10, in which the Hf atom has already come out onto the surface, 6.3 Å from its site, and has 6 F as neighbours. An O and an F have also traded sites 8 Å from that atom, which gives 0.2 eV of that gain. The whole face can rebuild to a lower form. Its own record lists a doubt.", "r²SCAN+rVV10": 2.83, "HSE06-D3(BJ)": 2.65, "rev-vdW-DF2": 2.32, "RPBE": 1.32, "ωB97M-V": 2.9}, {"member": "fluorinated monoclinic ZrO₂(-111), with 18.0 F per nm²", "note": "[surface] + CH₃COOH → [vacancy] + ZrF₃(CH₃COO) + HF. It starts from a rebuilt surface, 0.85 eV below the prepared one in r²SCAN+rVV10, in which the Zr atom has already come out onto the surface, 6.4 Å from its site, and has 6 F as neighbours. An O and an F have also traded sites 8 Å from that atom, which gives 0.2 eV of that gain. The whole face can rebuild to a lower form. Its own record lists a doubt.", "r²SCAN+rVV10": 2.75, "HSE06-D3(BJ)": 2.58, "rev-vdW-DF2": 2.26, "RPBE": 1.22, "ωB97M-V": 2.8}, {"member": "fluorinated wurtzite ZnO(10-10), with 11.9 F per nm²", "note": "[surface] + CH₃COOH → [vacancy] + ZnF(CH₃COO) + HF. Around the vacancy, 1 of the surface's own O has changed site. That state's energy includes this, on which the methods can differ much. The whole face can rebuild to a lower form.", "r²SCAN+rVV10": 2.55, "HSE06-D3(BJ)": 2.37, "rev-vdW-DF2": 2.08, "RPBE": 1.36, "ωB97M-V": 2.46}, {"member": "fluorinated α-Al₂O₃(0001), with 10.2 F per nm²", "note": "[surface] + CH₃COOH → [vacancy] + AlF₂(CH₃COO) + HF. It starts from a rebuilt surface, 0.97 eV below the prepared one in r²SCAN+rVV10, in which the Al atom has moved 5.5 Å and has 3 F and 3 O as neighbours. Its own record lists a doubt.", "r²SCAN+rVV10": 3.95, "HSE06-D3(BJ)": 3.79, "rev-vdW-DF2": 3.48, "RPBE": 2.55, "ωB97M-V": 3.82}, {"member": "fluorinated α-Al₂O₃(0001), with 15.3 F per nm²", "note": "[surface] + CH₃COOH → [vacancy] + AlF₂(CH₃COO) + HF. Its own record lists a doubt.", "r²SCAN+rVV10": 4.36, "HSE06-D3(BJ)": 4.11, "rev-vdW-DF2": 3.6, "RPBE": 2.14, "ωB97M-V": 4.19}, {"member": "fluorinated β-Ga₂O₃(010), with 11.6 F per nm²", "note": "[surface] + CH₃COOH → [vacancy] + GaF₂(CH₃COO) + HF. In r²SCAN+rVV10 the vacancy can heal by 1.2 eV. The whole face can rebuild to a lower form.", "r²SCAN+rVV10": 4.39, "HSE06-D3(BJ)": 3.8, "rev-vdW-DF2": 3.49, "RPBE": 1.85, "ωB97M-V": 4.35}, {"member": "α-AlF₃(01-12) at its fivefold site", "note": "[surface] + CH₃COOH → [vacancy] + AlF₂(CH₃COO) + HF. In r²SCAN+rVV10 the vacancy can heal by 0.7 eV.", "r²SCAN+rVV10": 5.19, "HSE06-D3(BJ)": 4.73, "rev-vdW-DF2": 4.35, "RPBE": 2.93, "ωB97M-V": 4.98}, {"member": "α-AlF₃(01-12) at its sixfold site", "note": "[surface] + CH₃COOH → [vacancy] + AlF₂(CH₃COO) + HF. In r²SCAN+rVV10 the vacancy can heal by 0.8 eV.", "r²SCAN+rVV10": 5.26, "HSE06-D3(BJ)": 4.8, "rev-vdW-DF2": 4.41, "RPBE": 3.01, "ωB97M-V": 5.04}, {"member": "α-AlF₃(01-12) with one added AlF₃ unit", "note": "[surface] + CH₃COOH → [vacancy] + AlF₂(CH₃COO) + HF.", "r²SCAN+rVV10": 3.01, "HSE06-D3(BJ)": 2.69, "rev-vdW-DF2": 2.44, "RPBE": 1.51, "ωB97M-V": 2.84}, {"member": "β-ZrF₄(100)", "note": "[surface] + CH₃COOH → [vacancy] + ZrF₃(CH₃COO) + HF.", "r²SCAN+rVV10": 3.54, "HSE06-D3(BJ)": 3.21, "rev-vdW-DF2": 2.73, "RPBE": 0.98, "ωB97M-V": 3.58}, {"member": "β-ZrF₄(100) with one added ZrF₄ unit", "note": "[surface] + CH₃COOH → [vacancy] + ZrF₃(CH₃COO) + HF. It starts from a rebuilt surface, 0.06 eV below the prepared one in r²SCAN+rVV10, in which the Zr atom has 6 F as neighbours. HSE06-D3(BJ), rev-vdW-DF2 and above all RPBE put the prepared surface below the rebuilt one, which shifts their values wherever only one side is rebuilt.", "r²SCAN+rVV10": 2.19, "HSE06-D3(BJ)": 1.65, "rev-vdW-DF2": 1.38, "RPBE": -0.54, "ωB97M-V": 2.21}], "agreement": {"margin": 0.03, "all methods but RPBE": {"on_each_member's_sign": {"agree": 22, "disagree": 0}, "on_each_pair's_order": {"agree": 213, "disagree": 9, "too_close_to_tell": 9}}, "all methods": {"on_each_member's_sign": {"agree": 21, "disagree": 1}, "on_each_pair's_order": {"agree": 190, "disagree": 33, "too_close_to_tell": 8}}, "HSE06-D3(BJ) against r²SCAN+rVV10": {"on_each_member's_sign": {"agree": 22, "disagree": 0}, "on_each_pair's_order": {"agree": 220, "disagree": 5, "too_close_to_tell": 6}, "mean_difference": -0.294, "mean_absolute_difference_as_percent_of_the_mean_size": 7.9, "mean_absolute_difference_in_changes_between_members_as_percent_of_their_mean_size": 17.2}, "rev-vdW-DF2 against r²SCAN+rVV10": {"on_each_member's_sign": {"agree": 22, "disagree": 0}, "on_each_pair's_order": {"agree": 217, "disagree": 4, "too_close_to_tell": 10}, "mean_difference": -0.709, "mean_absolute_difference_as_percent_of_the_mean_size": 16.4, "mean_absolute_difference_in_changes_between_members_as_percent_of_their_mean_size": 19.5}, "ωB97M-V against r²SCAN+rVV10": {"on_each_member's_sign": {"agree": 22, "disagree": 0}, "on_each_pair's_order": {"agree": 224, "disagree": 2, "too_close_to_tell": 5}, "mean_difference": -0.0555, "mean_absolute_difference_as_percent_of_the_mean_size": 2.5, "mean_absolute_difference_in_changes_between_members_as_percent_of_their_mean_size": 9.5}, "RPBE against r²SCAN+rVV10": {"on_each_member's_sign": {"agree": 21, "disagree": 1}, "on_each_pair's_order": {"agree": 195, "disagree": 29, "too_close_to_tell": 7}, "mean_difference": -1.96, "mean_absolute_difference_as_percent_of_the_mean_size": 45.5, "mean_absolute_difference_in_changes_between_members_as_percent_of_their_mean_size": 54.8}}}, {"quantity": "the energy of the whole removal from the bulk crystal, in eV", "methods_and_checks": ["A model of a step in thermal atomic layer etching. Materials and reagents are varied systematically, so this pair needn't be a known or workable etch. Each value is the energy of its equation's right side less the left, so a large positive one is a very unfavourable step. What isn't in square brackets is a gas. Each gas is the one written molecule, though some would condense or form dimers, as those of Al and Ga do strongly. Plane-wave PAW DFT, with no zero-point terms. Learned potentials proposed the structures, r²SCAN+rVV10 converged them, and any other method is a single point on those. RPBE has no dispersion term, so can put a state that dispersion binds, as it does a large adsorbed molecule, far too high. This sort missed our check against the temperatures at which chlorosilanes and TiCl₄ begin to etch fluoride powders, which tests only an order. Over 17 cases, the energy of an atom's whole removal from one flat face in r²SCAN+rVV10 put 28 of 38 like pairs (74%) in the measured order, where the mark was 75% and chance gives 50%. Those cases rest on seven slabs, and no other ligand or sort of surface was tested. With two or more ligands on the atom, one search alone can miss a far lower form. "], "members": [{"member": "CaF₂(111)", "note": "[Ca's share of the crystal] + CH₃COOH → CaF(CH₃COO) + HF. It doesn't depend on the face.", "r²SCAN+rVV10": 4.2, "HSE06-D3(BJ)": 4.12, "rev-vdW-DF2": 3.78, "RPBE": 2.92, "ωB97M-V": 4.15}, {"member": "CdF₂(111)", "note": "[Cd's share of the crystal] + CH₃COOH → CdF(CH₃COO) + HF. It doesn't depend on the face.", "r²SCAN+rVV10": 2.95, "HSE06-D3(BJ)": 2.61, "rev-vdW-DF2": 2.25, "RPBE": 1.33, "ωB97M-V": 2.85}, {"member": "HfF₄(100)", "note": "[Hf's share of the crystal] + CH₃COOH → HfF₃(CH₃COO) + HF. It doesn't depend on the face.", "r²SCAN+rVV10": 2.78, "HSE06-D3(BJ)": 2.45, "rev-vdW-DF2": 2.11, "RPBE": 0.78, "ωB97M-V": 2.81}, {"member": "LaF₃(0001)", "note": "[La's share of the crystal] + CH₃COOH → LaF₂(CH₃COO) + HF. It doesn't depend on the face.", "r²SCAN+rVV10": 4.36, "HSE06-D3(BJ)": 4.16, "rev-vdW-DF2": 3.77, "RPBE": 2.33, "ωB97M-V": 4.47}, {"member": "LiF(100)", "note": "[Li's share of the crystal] + CH₃COOH → Li(CH₃COO) + HF. It doesn't depend on the face.", "r²SCAN+rVV10": 2.63, "HSE06-D3(BJ)": 2.71, "rev-vdW-DF2": 2.41, "RPBE": 2.03, "ωB97M-V": 2.56}, {"member": "MgF₂(110)", "note": "[Mg's share of the crystal] + CH₃COOH → MgF(CH₃COO) + HF. It doesn't depend on the face.", "r²SCAN+rVV10": 3.89, "HSE06-D3(BJ)": 3.74, "rev-vdW-DF2": 3.41, "RPBE": 2.69, "ωB97M-V": 3.71}, {"member": "ScF₃(100) at its fivefold site", "note": "[Sc's share of the crystal] + CH₃COOH → ScF₂(CH₃COO) + HF. It doesn't depend on the face. Its own record lists a doubt.", "r²SCAN+rVV10": 3.29, "HSE06-D3(BJ)": 3.22, "rev-vdW-DF2": 2.86, "RPBE": 2.19, "ωB97M-V": 3.32}, {"member": "SnF₄(001)", "note": "[Sn's share of the crystal] + CH₃COOH → SnF₃(CH₃COO) + HF. It doesn't depend on the face.", "r²SCAN+rVV10": 1.77, "HSE06-D3(BJ)": 1.44, "rev-vdW-DF2": 1.17, "RPBE": 0.16, "ωB97M-V": 1.66}, {"member": "SrF₂(111)", "note": "[Sr's share of the crystal] + CH₃COOH → SrF(CH₃COO) + HF. It doesn't depend on the face.", "r²SCAN+rVV10": 4.25, "HSE06-D3(BJ)": 4.18, "rev-vdW-DF2": 3.88, "RPBE": 3.05, "ωB97M-V": 4.23}, {"member": "ZnF₂(110)", "note": "[Zn's share of the crystal] + CH₃COOH → ZnF(CH₃COO) + HF. It doesn't depend on the face.", "r²SCAN+rVV10": 2.64, "HSE06-D3(BJ)": 2.36, "rev-vdW-DF2": 2.04, "RPBE": 1.22, "ωB97M-V": 2.5}, {"member": "α-AlF₃(01-12) at its fivefold site", "note": "[Al's share of the crystal] + CH₃COOH → AlF₂(CH₃COO) + HF. It doesn't depend on the face.", "r²SCAN+rVV10": 2.93, "HSE06-D3(BJ)": 2.64, "rev-vdW-DF2": 2.42, "RPBE": 1.5, "ωB97M-V": 2.77}, {"member": "α-AlF₃(01-12) at its sixfold site", "note": "[Al's share of the crystal] + CH₃COOH → AlF₂(CH₃COO) + HF. It doesn't depend on the face.", "r²SCAN+rVV10": 2.93, "HSE06-D3(BJ)": 2.64, "rev-vdW-DF2": 2.42, "RPBE": 1.5, "ωB97M-V": 2.77}, {"member": "α-AlF₃(01-12) with one added AlF₃ unit", "note": "[Al's share of the crystal] + CH₃COOH → AlF₂(CH₃COO) + HF. It doesn't depend on the face.", "r²SCAN+rVV10": 2.93, "HSE06-D3(BJ)": 2.64, "rev-vdW-DF2": 2.42, "RPBE": 1.5, "ωB97M-V": 2.77}, {"member": "β-ZrF₄(100)", "note": "[Zr's share of the crystal] + CH₃COOH → ZrF₃(CH₃COO) + HF. It doesn't depend on the face.", "r²SCAN+rVV10": 2.69, "HSE06-D3(BJ)": 2.4, "rev-vdW-DF2": 2.06, "RPBE": 0.71, "ωB97M-V": 2.71}, {"member": "β-ZrF₄(100) with one added ZrF₄ unit", "note": "[Zr's share of the crystal] + CH₃COOH → ZrF₃(CH₃COO) + HF. It doesn't depend on the face.", "r²SCAN+rVV10": 2.69, "HSE06-D3(BJ)": 2.4, "rev-vdW-DF2": 2.06, "RPBE": 0.71, "ωB97M-V": 2.71}], "agreement": {"margin": 0.03, "all methods but RPBE": {"on_each_member's_sign": {"agree": 15, "disagree": 0}, "on_each_pair's_order": {"agree": 83, "disagree": 14, "too_close_to_tell": 8}}, "all methods": {"on_each_member's_sign": {"agree": 15, "disagree": 0}, "on_each_pair's_order": {"agree": 81, "disagree": 19, "too_close_to_tell": 5}}, "HSE06-D3(BJ) against r²SCAN+rVV10": {"on_each_member's_sign": {"agree": 15, "disagree": 0}, "on_each_pair's_order": {"agree": 89, "disagree": 7, "too_close_to_tell": 9}, "mean_difference": -0.215, "mean_absolute_difference_as_percent_of_the_mean_size": 7.2, "mean_absolute_difference_in_changes_between_members_as_percent_of_their_mean_size": 17.0}, "rev-vdW-DF2 against r²SCAN+rVV10": {"on_each_member's_sign": {"agree": 15, "disagree": 0}, "on_each_pair's_order": {"agree": 86, "disagree": 5, "too_close_to_tell": 14}, "mean_difference": -0.525, "mean_absolute_difference_as_percent_of_the_mean_size": 16.8, "mean_absolute_difference_in_changes_between_members_as_percent_of_their_mean_size": 17.9}, "ωB97M-V against r²SCAN+rVV10": {"on_each_member's_sign": {"agree": 15, "disagree": 0}, "on_each_pair's_order": {"agree": 94, "disagree": 3, "too_close_to_tell": 8}, "mean_difference": -0.0627, "mean_absolute_difference_as_percent_of_the_mean_size": 2.9, "mean_absolute_difference_in_changes_between_members_as_percent_of_their_mean_size": 13.0}, "RPBE against r²SCAN+rVV10": {"on_each_member's_sign": {"agree": 15, "disagree": 0}, "on_each_pair's_order": {"agree": 84, "disagree": 13, "too_close_to_tell": 8}, "mean_difference": -1.49, "mean_absolute_difference_as_percent_of_the_mean_size": 47.5, "mean_absolute_difference_in_changes_between_members_as_percent_of_their_mean_size": 56.0}}}]}